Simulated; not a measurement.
{"formula": "Tl2HgReCl8", "space_group": "P-1", "property": "Bader charges", "method": {"name": "r²SCAN+rVV10, with Bader's analysis of the density", "program": "our DFT code", "known_error": "In our tests on over 100 crystals, our DFT code's and VASP's mean charges of an element differed by 0.01 e in the median, and by about 0.3 e at most, in perchlorates, where our DFT code's match a calculation with all the electrons."}, "notes": ["Sites are numbered by element in the order of the structure's list, and are given only where an element's atoms differ by 0.05 e or more.", "A Bader charge is not an oxidation state: in a salt it's usually smaller, and in an alloy it also counts how the atoms share the space.", "Our own script averages the atoms' charges, and gives any maximum of the density on a bond between two like atoms of a non-metal or metalloid to those atoms.", "The values leave out spin–orbit coupling.", "The remaining notes are on the crystal's structure and ground state.", "Without a U, the gap in r²SCAN+rVV10 of a compound with moments on an open d shell can be several times too narrow.", "With spin–orbit coupling a gap in r²SCAN+rVV10 is usually too narrow, so it needn't be nearer the real one than the gap without.", "The magnetic orders were compared without spin–orbit coupling, which is strong on Re, and can change which is lowest.", "r²SCAN+rVV10 can choose the wrong magnetic order, or give one to a crystal that really has none."], "values": {"mean_charges_e": {"Tl": 0.78, "Hg": 0.88, "Re": 1.82, "Cl": -0.53}, "charges_of_unlike_sites_e": {"Cl1": -0.56, "Cl2": -0.44, "Cl3": -0.56, "Cl4": -0.57}, "mean_basin_volumes_Å3": {"Tl": 29.5, "Hg": 25.9, "Re": 13.3, "Cl": 28.9}}, "structure": {"cell": {"a": 6.607, "b": 6.848, "c": 8.934, "alpha": 74.37, "beta": 71.22, "gamma": 64.26}, "sites": [["Tl", "2i", 0.3782, 0.3944, 0.3137], ["Hg", "1a", 0, 0, 0], ["Re", "1b", 0, 0, 0.5], ["Cl", "2i", 0.148, 0.6285, 0.6147], ["Cl", "2i", 0.1849, 0.6284, 0.9999], ["Cl", "2i", 0.2089, 0.0831, 0.6279], ["Cl", "2i", 0.3105, 0.9326, 0.2697]], "relaxed_in": "r²SCAN+rVV10", "starting_structure": "a calculated one from the Alexandria database"}, "ground_state": {"method": "r²SCAN+rVV10", "program": "our DFT code", "energy_above_hull_meV_per_atom": 41, "magnetic_order": "antiferromagnetic"}, "notes_on_the_results": {"notes": ["The basins leave out 3% of the cell, where the density is under 0.001 electrons per bohr³."]}, "run_times": {"this_property": ["Our DFT code, r²SCAN+rVV10 single point with Bader charges (24 atoms, 72 k-points, spin-polarised): 1.7 min on 16 vCPUs (Intel Xeon)."]}}